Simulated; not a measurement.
{"formula": "Pb2ReO5", "space_group": "P2/c", "property": "magnetic ground state among collinear orders", "method": {"name": "r²SCAN", "program": "dft", "known_error": "On insulators without a U in our tests, it told rightly whether a magnet has a net moment or is an antiferromagnet in 124 of 135, missed measured ordered moments by 0.4 μB on average, and gave an order to 9 of 22 that really have none. Its competing phases and elements may have used any of our builds. Put on one zero, their energies agreed within 0.13 meV per atom in nine of ten, but about one magnetic run in fifty ended in another state."}, "notes": ["The moments are spins alone, and a site's is that within a sphere whose radius is about 0.4 of its atom's shortest bond. That holds only a third to three quarters of a 4d or 5d ion's spin.", "A label such as O5 counts that element's sites, in the structure's order.", "The values with spin–orbit coupling rest on a further run, with no atom moved and the spins started along c. All the others leave it out.", "The ground state's band edges weren't searched for again with spin–orbit coupling, so its gap with that may be too wide. The ground state's two gaps alone don't show whether spin–orbit coupling has inverted the bands.", "The magnetic orders were compared without spin–orbit coupling, which is strong on Re, and can change which is lowest."], "caution": "Some of these results are doubtful; see the notes after them.", "structure": {"cell": {"a": 7.43, "b": 5.735, "c": 10.798, "beta": 90.99}, "sites": [["Pb", "4g", 0.0833, 0.2492, 0.0863], ["Pb", "4g", 0.4017, 0.2488, 0.4223], ["Re", "4g", 0.2507, 0.2653, 0.748], ["O", "2e", 0, 0.8244, 0.25], ["O", "2f", 0.5, 0.6126, 0.25], ["O", "4g", 0.1852, 0.4263, 0.2943], ["O", "4g", 0.2055, 0.3937, 0.5716], ["O", "4g", 0.2836, 0.1465, 0.9091], ["O", "4g", 0.3236, 0.0057, 0.6692]], "relaxed_in": "r²SCAN", "starting_structure": "a calculated one from the Open Quantum Materials Database"}, "values": {"magnetic_order": "antiferromagnetic", "kind_of_order_is_decided_in_this_method": true, "net_moment_μB_per_formula_unit": 0.0, "site_moments_μB": {"Re": [0.33, -0.33], "O5": [0.06, -0.06]}, "with_spin_orbit": {"sizes_of_spin_moments_μB": {"Re": 0.31}}, "without_it_on_the_same_k_points": {"sizes_of_spin_moments_μB": {"Re": 0.33}}, "list_of_orders": [{"order": "the ground state's order (spins opposed in half of the Re–Re pairs at 3.73 Å, all at 5.70 Å, half at 6.11 Å and half at 7.09 Å)", "energy_meV_per_magnetic_atom": -5.8}, {"order": "spins opposed in half of the Re–Re pairs at 3.73 Å, none at 5.70 Å, half at 6.11 Å and all at 7.09 Å", "energy_meV_per_magnetic_atom": -3.2}, {"order": "spins opposed in half of the Re–Re pairs at 3.73 Å, none at 5.70 Å, half at 6.11 Å and none at 7.09 Å", "energy_meV_per_magnetic_atom": -1.5}, {"order": "parallel spins", "energy_meV_per_magnetic_atom": 0}, {"order": "spins opposed in all of the Re–Re pairs at 3.73 Å, none at 5.70 Å, none at 6.11 Å and all at 7.09 Å", "energy_meV_per_magnetic_atom": 8.9}]}, "ground_state": {"method": "r²SCAN", "program": "dft", "energy_above_hull_meV_per_atom": 30}, "notes_on_the_results": {"notes": ["By their coarse meshes of k-points, the list's energies can be several meV off.", "The crystal's relaxation began in space group C2/c with 16 atoms in the primitive cell, and didn't keep that symmetry.", "Spins are opposed in all of the Re–Re pairs at 3.70 Å and in none at 3.73 Å. The pairs that O bridges at over 140° are Re–O–Re at 3.73 Å (149°), all parallel.", "This is the lowest state found from 13 collinear starts. The list's distances and energies, per Re, are from rougher runs with fewer k-points, on the structure to which parallel spins first relaxed. With the two compared states relaxed and with the full k-points, this state lies 9.2 meV per Re below parallel spins. The list leaves out further states, from −0.5 up.", "Parallel spins gain 18.0 meV per Re by a distortion that changes the crystal's symmetry, to which an opposed order led, and the comparison allows for that.", "Without a U, the gap in r²SCAN of a compound with moments on an open d shell can be several times too narrow."]}}